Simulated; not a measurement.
{"formula": "YRuSi", "space_group": "Pnma", "property": "surface energy and work function", "of": {"face": "(1 0 0)", "termination": "Si, with Ru at 0.29 Å beneath it as cut"}, "method": {"name": "r²SCAN on a slab", "program": "dft", "known_error": "In our r²SCAN tests, work functions were 0.2 eV too low on average and up to 0.7 (37 faces of 16 crystals), and five elements' mean surface energies within 21% of measurement; compounds' are untested."}, "notes": ["The surface stress is rough: in our test on one face of a metal, it went from 0.8 to 1.9 N/m with the mesh and the thickness.", "The cut breaks 19.6 Y–Ru (2.95 to 3.43 Å), 19.6 Y–Si (3.03 to 3.05 Å), 6.5 Ru–Si (2.56 Å) and 6.5 Y–Y (3.61 Å) bonds per nm², for the two new faces together.", "The slab is bare and stoichiometric. A learned potential (PET-OMat) chose its cut and starting positions, from which r²SCAN relaxed it. A reconstruction may have been missed, and no other thickness was tried.", "The remaining notes are on the crystal's structure and ground state.", "A real form can lie above another if it is made at high pressure or temperature. DFT can also misrank two forms, as r²SCAN puts rutile above anatase, and hcp Co above bcc."], "caution": "The crystal's structure or ground state is in some doubt; see the notes after the results.", "structure": {"cell": {"a": 6.997, "b": 4.322, "c": 7.084}, "sites": [["Y", "4c", 0.0138, 0.25, 0.1871], ["Ru", "4c", 0.3477, 0.25, 0.9329], ["Si", "4c", 0.1942, 0.25, 0.6054]], "relaxed_in": "r²SCAN", "starting_structure": "a calculated one from the Materials Project", "slab": {"atoms": 24, "thickness_A": 14.0, "surface_cell": {"a": 4.32, "b": 7.08, "gamma": 90.0}}}, "values": {"surface_energy_J_per_m2": 1.87, "work_function_eV": 4.47, "tensile_surface_stress_averaged_over_directions_N_per_m": -0.2, "outer_atoms_move_out_from_slab_middle_A": {"Si": 0.0}}, "ground_state": {"method": "r²SCAN", "program": "dft", "energy_above_hull_meV_per_atom": 20, "magnetic_order": "none"}, "notes_on_the_results": {"notes": ["Another cut of this face gives 1.85 J/m².", "The remaining notes are on the crystal's structure and ground state.", "The crystal lies 20 meV per atom above another structure of this formula, one built by analogy with a form of GdRuSi, in space group P4/nmm."]}, "run_times": {"this_property": ["The learned potential PET-OMat, first guess at the structure, which DFT may not use (12 atoms): 10 s on 4 vCPUs (Intel Xeon).", "The learned potential PET-OMat, screening and relaxations of candidate slabs, 3 runs (at most 112 atoms): from 42 s (1 face) to 3.0 min (14 faces) on 16 vCPUs (AMD EPYC), summing to 4.4 min.", "r²SCAN relaxation in a fixed cell, 4 runs (cell with vacuum): from 35 s (24 atoms, 54 k-points, 7 steps) to 61 s (36 atoms, 36 k-points, 6 steps) on 16 vCPUs (AMD EPYC), summing to 3.5 min.", "r²SCAN single point, 7 runs: from 18 s (12 atoms, 1,040 k-points) to 46 s (24 atoms, 104 k-points, cell with vacuum) on 16 vCPUs (AMD EPYC), summing to 3.9 min.", "Together these used 3.2 vCPU-hours.", "These runs were for 4 cuts of its faces together."]}}